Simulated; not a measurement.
{"formula": "ScNiRhSn", "space_group": "F-43m", "property": "Bader charges", "method": {"name": "r²SCAN, with Bader's analysis of the density", "program": "our DFT code", "known_error": "In our tests on over 100 crystals, our DFT code's and VASP's mean charges of an element differed by 0.01 e in the median, and by about 0.3 e at most, in perchlorates, where our DFT code's match a calculation with all the electrons."}, "notes": ["A Bader charge is not an oxidation state: in a salt it's usually smaller, and in an alloy it also counts how the atoms share the space.", "Our own script averages the atoms' charges, and gives any maximum of the density on a bond between two like atoms of a non-metal or metalloid to those atoms.", "Electrons between the atoms, as in an electride, count as an atom's unless the density has a maximum there.", "The values leave out spin–orbit coupling."], "caution": "The crystal's structure or ground state is in some doubt; see the notes after the results.", "values": {"mean_charges_e": {"Sc": 1.56, "Ni": -0.49, "Rh": -1.2, "Sn": 0.14}, "mean_basin_volumes_Å3": {"Sc": 10.0, "Ni": 14.8, "Rh": 20.0, "Sn": 18.4}}, "structure": {"cell": {"a": 6.326}, "sites": [["Sc", "4a", 0, 0, 0], ["Ni", "4c", 0.25, 0.25, 0.25], ["Rh", "4d", 0.75, 0.75, 0.75], ["Sn", "4b", 0.5, 0.5, 0.5]], "relaxed_in": "r²SCAN", "starting_structure": "a calculated one from the Open Quantum Materials Database"}, "ground_state": {"method": "r²SCAN", "program": "our DFT code", "energy_above_hull_meV_per_atom": 52, "magnetic_order": "antiferromagnetic"}, "notes_on_the_results": {"notes": ["The remaining notes are on the crystal's structure and ground state.", "Only some starts reach its moments, and DFT often gives such a metal moments that the real one lacks, so this one's may not be real."]}, "run_times": {"this_property": ["Our DFT code, r²SCAN single point with Bader charges (8 atoms, 1,728 k-points, spin-polarised): 35 s on 16 vCPUs (AMD EPYC)."]}}